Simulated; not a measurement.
{"formula": "NH6AsO4", "space_group": "I-42d", "property": "band gap", "method": {"name": "HSE06, without phonons or spin–orbit coupling, but for the values that name the coupling", "program": "dft"}, "notes": ["Coordinates of k are in the reciprocal axes of the conventional cell."], "values": {"band_gap_eV": 6.18, "gap_type": "direct", "valence_top_at": "Γ", "conduction_bottom_at": "Γ", "least_direct_gap_eV": 6.18, "band_gap_with_spin_orbit_eV": 6.18}, "structure": {"cell": {"a": 7.913, "c": 7.03}, "sites": [["N", "4a", 0, 0, 0], ["H", "8d", 0.3586, 0.25, 0.125], ["H", "16e", 0.061, 0.5835, 0.1626], ["As", "4b", 0, 0, 0.5], ["O", "16e", 0.0983, 0.6457, 0.888]], "relaxed_in": "r²SCAN", "starting_structure": "a calculated one from the Materials Project"}, "ground_state": {"method": "r²SCAN", "program": "dft", "energy_above_hull_meV_per_atom": 52, "band_gap_eV": 4.92, "magnetic_order": "none"}, "notes_on_the_results": {"notes": ["The valence bands are as high at a point near k = (0.25, 0.25, 0), to within 0.01 eV.", "Spin–orbit coupling doesn't change the gap in r²SCAN on this structure, and so is taken not to change HSE06's.", "The remaining notes are on the crystal's structure and ground state.", "Another structure of this formula, one from the Materials Project in space group I-42d too but with its atoms arranged differently, lies 18 meV per atom below the crystal."], "on_the_method": {"known_error": "In our tests on 19 crystals other than halides to which it gave over 6 eV, HSE06 missed the measured gap, mostly an edge of absorption, by 0.65 eV on average, and was usually too narrow."}}, "run_times": {"this_property": ["HSE06 single point with band energies (24 atoms, 3×3×3 k-mesh, bands at 5 k-points): 16 s on 16 vCPUs (AMD EPYC).", "r²SCAN+SOC single point with band energies (24 atoms, 45 k-points, with a search for the band edges over many further k-points): 29 s on 16 vCPUs (AMD EPYC).", "Together these used 12 vCPU-minutes.", "Of these, the runs added for a study of the band edges with spin–orbit coupling (methods run: r²SCAN+SOC) used 7.7 vCPU-minutes.", "A calculation may also rest on runs that weren't added for it."]}}